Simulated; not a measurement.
{"formula": "Hf5Co2Pt", "space_group": "I4/mcm", "property": "magnetic ground state among collinear orders", "method": {"name": "r²SCAN", "program": "dft", "known_error": "On metals of V to Ni other than oxides and halides in our tests, it told rightly whether a magnet has a net moment or is an antiferromagnet in 82 of 96, made strong magnets' net moments 14% too large on average, and gave moments to 13 of 22 that have no magnetic order. Its competing phases and elements may have used any of our builds. Put on one zero, their energies agreed within 0.13 meV per atom in nine of ten, but about one magnetic run in fifty ended in another state."}, "notes": ["The values leave out spin–orbit coupling.", "r²SCAN puts the magnetic metals Cr, Fe and Co too low in energy beside many of their compounds, so one that has been made can seem unstable, most of all where that element is among its competing phases."], "values": {"magnetic_order": "none", "kind_of_order_is_decided_in_this_method": true, "net_moment_μB_per_formula_unit": 0.0}, "structure": {"cell": {"a": 6.587, "c": 13.269}, "sites": [["Hf", "4c", 0, 0, 0], ["Hf", "16l", 0.1667, 0.6667, 0.1442], ["Co", "8h", 0.367, 0.867, 0], ["Pt", "4a", 0, 0, 0.25]], "relaxed_in": "r²SCAN", "starting_structure": "a calculated one from the Alexandria database"}, "ground_state": {"method": "r²SCAN", "program": "dft", "energy_above_hull_meV_per_atom": 91}, "notes_on_the_results": {"notes": ["No lower state came from starting with parallel or opposed spins."]}}